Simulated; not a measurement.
{"formula": "Sc6InSi2", "space_group": "Immm", "property": "Bader charges", "method": {"name": "r²SCAN, with Bader's analysis of the density", "program": "our DFT code", "known_error": "In our tests on over 100 crystals, our DFT code's and VASP's mean charges of an element differed by 0.01 e in the median, and by about 0.3 e at most, in perchlorates, where our DFT code's match a calculation with all the electrons."}, "notes": ["Sites are numbered by element in the order of the structure's list, and are given only where an element's atoms differ by 0.05 e or more.", "A Bader charge is not an oxidation state: in a salt it's usually smaller, and in an alloy it also counts how the atoms share the space.", "Our own script averages the atoms' charges, and gives any maximum of the density on a bond between two like atoms of a non-metal or metalloid to those atoms.", "Electrons between the atoms, as in an electride, count as an atom's unless the density has a maximum there."], "caution": "The crystal's structure or ground state is in some doubt; see the notes after the results.", "values": {"mean_charges_e": {"Sc": 1.12, "In": -2.37, "Si": -2.16}, "charges_of_unlike_sites_e": {"Sc1": 1.21, "Sc2": 0.85, "Sc3": 1.29, "In1": -1.98, "In2": -2.75}, "mean_basin_volumes_Å3": {"Sc": 15.7, "In": 40.3, "Si": 28.7}}, "structure": {"cell": {"a": 8.834, "b": 8.815, "c": 9.864}, "sites": [["Sc", "8l", 0, 0.2976, 0.3213], ["Sc", "8m", 0.2058, 0, 0.2447], ["Sc", "8n", 0.1899, 0.2822, 0], ["In", "2a", 0, 0, 0], ["In", "2c", 0.5, 0.5, 0], ["Si", "4e", 0.3538, 0, 0], ["Si", "4j", 0.5, 0, 0.3791]], "relaxed_in": "r²SCAN", "starting_structure": "a calculated one from the Alexandria database"}, "ground_state": {"method": "r²SCAN", "program": "our DFT code", "energy_above_hull_meV_per_atom": 40, "magnetic_order": "ferromagnetic", "kind_of_order_is_decided_in_this_method": false}, "notes_on_the_results": {"notes": ["The remaining notes are on the crystal's structure and ground state.", "The magnetic order is undecided, since the lowest states are too close to rank with confidence. DFT often gives a metal weak moments that the real one lacks, so this one's may not be real."]}, "run_times": {"this_property": ["Our DFT code, r²SCAN single point with Bader charges (18 atoms, 256 k-points, spin-polarised): 62 s on 16 vCPUs (AMD EPYC)."]}}